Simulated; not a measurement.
{"formula": "Ca3MgAl", "space_group": "Pm-3m", "property": "Bader charges", "method": {"name": "r²SCAN, with Bader's analysis of the density", "program": "our DFT code", "known_error": "In our tests on over 100 crystals, our DFT code's and VASP's mean charges of an element differed by 0.01 e in the median, and by about 0.3 e at most, in perchlorates, where our DFT code's match a calculation with all the electrons."}, "notes": ["Sites are numbered by element in the order of the structure's list, and are given only where an element's atoms differ by 0.05 e or more.", "A Bader charge is not an oxidation state: in a salt it's usually smaller, and in an alloy it also counts how the atoms share the space.", "Our own script averages the atoms' charges, and gives any maximum of the density on a bond between two like atoms of a non-metal or metalloid to those atoms.", "Electrons between the atoms, as in an electride, count as an atom's unless the density has a maximum there."], "structure": {"cell": {"a": 7.771}, "sites": [["Ca", "1a", 0, 0, 0], ["Ca", "8g", 0.2701, 0.2701, 0.2701], ["Mg", "3d", 0.5, 0, 0], ["Al", "3c", 0, 0.5, 0.5]], "relaxed_in": "r²SCAN", "starting_structure": "a calculated one from the Alexandria database"}, "values": {"mean_charges_e": {"Ca": 1.19, "Mg": -1.19, "Al": -2.38}, "charges_of_unlike_sites_e": {"Ca1": 0.98, "Ca2": 1.22}, "mean_basin_volumes_Å3": {"Ca": 18.6, "Mg": 45.3, "Al": 55.5}}, "ground_state": {"method": "r²SCAN", "program": "our DFT code", "energy_above_hull_meV_per_atom": 72, "magnetic_order": "none"}, "notes_on_the_results": {"notes": ["The remaining notes are on the crystal's structure and ground state.", "Another structure of this formula, one from Alexandria in space group Cmcm, lies 28 meV per atom below the crystal."]}, "run_times": {"this_property": ["Our DFT code, r²SCAN single point with Bader charges (15 atoms, 256 k-points): 27 s on 4 vCPUs (Intel Xeon)."]}}